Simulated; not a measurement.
{"formula": "Gd3AgO6", "space_group": "P-1", "property": "refractive index and optical absorption", "method": {"name": "r²SCAN by independent particles, moved to HSE06's gap, without excitons, local fields, phonons or spin–orbit coupling", "program": "dft", "known_error": "We have no test on magnets, and in our tests on 54 other crystals with direct gaps over 1.2 eV, it missed the refractive index measured below the gap by 3% on average."}, "notes": ["In a magnet one shift for all transitions is crude, and those within an ion's own shell, which colour many such crystals, are missing. r²SCAN misplaces the f levels of Gd, so the transitions from or to them are unreliable.", "The onsets share the error of HSE06's gap. In our one test on a compound with trivalent Cu, Ag or Au, the mixed-valent AgO, HSE06's gap was a few tenths of an eV narrower than the measured one, though it often overstates other metals' gaps between d levels.", "The remaining notes are on the crystal's structure and ground state.", "The gap in r²SCAN is typically 20 to 30% too narrow, by our tests.", "r²SCAN can choose the wrong magnetic order, or give one to a crystal that really has none."], "values": {"refractive_index_at_long_wavelengths": 2.28, "electronic_permittivity": 5.18, "refractive_index_at_589_nm": 2.46, "refractive_index_at_589_nm_by_polarisation": {"at 37° from a": 2.07, "at 30° from c": 2.57, "at 21° from b": 2.7}, "birefringence_at_long_wavelengths": 0.44, "birefringence_at_589_nm": 0.632, "abbe_number": null, "onset_of_direct_absorption_at_1_per_μm_eV": 2.59, "onset_above_band_gap_eV": 0.29, "onset_of_direct_absorption_at_10_per_μm_eV": 2.93, "direct_absorption_at_589_nm_per_μm": 0, "efficiency_of_an_ideal_solar_cell_0.5_μm_thick_by_direct_absorption_percent": 9.2}, "structure": {"cell": {"a": 3.647, "b": 5.594, "c": 7.064, "alpha": 90.5, "beta": 102.93, "gamma": 91.21}, "sites": [["Ag", "1a", 0, 0, 0], ["Gd", "1b", 0, 0, 0.5], ["Gd", "2i", 0.3876, 0.4698, 0.234], ["O", "2i", 0.1293, 0.7973, 0.7916], ["O", "2i", 0.1611, 0.3064, 0.8884], ["O", "2i", 0.4802, 0.7435, 0.4754]], "relaxed_in": "r²SCAN", "starting_structure": "a guess, made by putting other elements into another crystal's structure, and relaxing or resizing it with learned potentials"}, "ground_state": {"method": "r²SCAN", "program": "dft", "energy_above_hull_meV_per_atom": 0, "magnetic_order": "antiferromagnetic"}, "notes_on_the_results": {"notes": ["Every transition is moved up by 1.09 eV, which makes the least direct gap 2.55 eV, as in HSE06. The band gap in HSE06 is 2.31 eV, and without phonons nothing is absorbed between the two.", "The transition across r²SCAN's least direct gap is weak: its Kane energy 2|p|²/m is 0.05 eV, as a mean over polarisations. No transition at that point up to 3.0 eV higher has a mean Kane energy of 1 eV.", "Some polarisation reaches 1 per μm at 2.57 eV, and at 2.80 eV all of them do, a spread of 0.23 eV. The first polarisation lies at 31° from c and the last at 29° from a, 85° apart.", "Up to 10 eV, the mean ε₂, smoothed by 0.1 eV, has peaks of 5.0 at 3.6 eV and 3.0 at 5.8 eV.", "The mean index rises by 0.2735 from 656 to 486 nm, for an Abbe number of 5.3, which doesn't count, since the crystal absorbs at or near those wavelengths.", "Sunlight (AM1.5G) offers 8.9 mA/cm² above the band gap of 2.31 eV, of which a film 500 nm thick on a mirror, with no reflection at its front, absorbs 5.0 by direct transitions. With only the radiative loss of a perfect absorber with that gap, a film's efficiency would be 9.2%.", "In hindsight, the test on AgO probably shows no error of HSE06's."]}, "run_times": {"this_property": ["HSE06 single point with band energies (20 atoms, 24 k-points, bands at 6 k-points, spin-polarised): 29 s on 16 vCPUs (AMD EPYC).", "r²SCAN single point with independent-particle optics (20 atoms, 150 k-points, 242 bands, k·p interpolation between the k-points, spin-polarised): 94 s on 16 vCPUs (AMD EPYC).", "r²SCAN single point with independent-particle optics (20 atoms, 150 k-points, 1 k-point for the optics, 98 empty bands, spin-polarised): 86 s on 16 vCPUs (Intel Xeon).", "Together these used 56 vCPU-minutes."]}}